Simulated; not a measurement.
{"material": "Au(001) on Al₂SiO₅(001) (andalusite structure)", "family": "metal films on oxides and halides", "design": {"metal": "Au(001)", "substrate": "Al2SiO5(001)"}, "interface": "Au(001) on Al₂SiO₅(001) (andalusite structure)", "metal_structure": "fcc", "model": "A clean film on a clean face, at 0 K. It is strained to a common cell with at least six of its atoms to a layer, and never to a smaller one or a multiple of that, even where the two lattices match, so it usually meets the face at many different sites. The work of adhesion is the work to part them, or twice the metal's surface energy if that is less. The contact angle follows from it by the Young–Dupré equation.", "method": "r²SCAN+rVV10 with PAW at 450 eV, in the DFT code. The learned potential PET-MAD searched for the face's reconstruction and the film's placing, and DFT relaxed the lowest that it found, with the ceramic's lower half held and the film's outer layers rigid. There is no dipole correction. Each material's crystal and surface energy, and an insulator's band edges, were calculated once beforehand, and aren't among this design's timed runs.", "check_against_measurements": {"summary": "The work of adhesion was compared with published wetting, mostly read at second hand (Harding 1970, Ogino 1973, Li 1992, Gladkikh 2015, and others). Nearly all is of liquid drops, whose works were divided by 0.78, the median ratio of the liquids' measured tensions to the calculated surface energies. On 46 pairs, changes were 0.73 J/m² off, against 0.84 for predicting none, but changes of substrate alone were no better than predicting none, and Fe, Co and Ni on silica came out about 1 J/m² too low. So the least change is supported only for a change of metal. A single contact angle, fitted to all pairs, does better, at 0.60. Pairs that reacted in the laboratory were left out, though some are allowed here, such as Ti on MgO. The angle was not scored, and the height and the barrier are unchecked. Three pairs that were found later, on Y₂O₃ and BaTiO₃, were missed by 0.4 to 0.6 J/m², and leave those figures nearly as they are. Only 16 of the listed crystals were compared, so the rest are unchecked, as are films of Sb, Bi and compounds.", "properties": {"work of adhesion": {"bar": "missed, with an error in a change of 0.73 J/m² where at most 0.45 was allowed, and 73% of signs right where 80% were needed", "least_change_taken_as_resolved": "0.8 J/m²"}}, "failed": {"a work of adhesion's change between two substrates": "an error in a change of 0.68 J/m², against a bar of 0.45 and 0.60 for predicting no change"}}, "known_limit": "The work to part is the strained film's, while the metal's surface energy is the unstrained one. The contact angle, the cap on the work of adhesion and any interface energy therefore mix the two, and may be biased where the strain changes the film's area by over 5%, as it does in this cell. The size of that bias wasn't calculated.", "work_of_adhesion_J_per_m2": 0.73, "work_to_part_J_per_m2": 0.73, "work_to_part_before_sides_relax_J_per_m2": 0.95, "work_to_part_by_PET_MAD_J_per_m2": 0.3, "given_back_as_sides_relax_J_per_m2": {"film": 0.03, "ceramic": 0.2}, "contact_angle_degrees": 119, "metal_surface_energy_J_per_m2": 1.39, "ceramic_surface_energy_mean_of_both_faces_J_per_m2": 1.87, "first_layer_above_highest_ceramic_atom_angstrom": 2.05, "first_layer_to_nearest_ceramic_atom": {"Au–Al": {"least_angstrom": 2.61, "mean_angstrom": 3.53, "film_atoms": 8, "film_atoms_near_the_least": 2, "near_means_within_angstrom": 0.35}, "Au–O": {"least_angstrom": 2.36, "mean_angstrom": 3.02, "film_atoms": 8, "film_atoms_near_the_least": 2, "near_means_within_angstrom": 0.35}, "Au–Si": {"least_angstrom": 3.54, "mean_angstrom": 4.06, "film_atoms": 8, "film_atoms_near_the_least": 4, "near_means_within_angstrom": 0.35}}, "in_the_top_angstrom_of_a_cell_of_the_bare_face": "2 O and 1 Al", "area_angstrom2": 61.2, "film_principal_strains": [-0.0392, -0.0527], "angle_as_laid_between_film_shortest_in_plane_bond_and_face_shortest_repeat_degrees": 45.4, "k_mesh": [3, 3, 1], "electron_barrier_with_HSE06_edges_eV": 4.03, "ceramic_HSE06_gap_on_its_mesh_eV": 6.85, "barrier_range_over_the_middle_atoms_eV": 0.46, "barrier_definition": "The bulk's HSE06 conduction edge, lined up on the electrostatic potential at the slab's middle atoms, less the slab's r²SCAN+rVV10 Fermi level. The range is the span of those atoms' line-ups. That span is between single sites of a thin, relaxed slab, and isn't the mean's error. In 173 test designs the innermost atoms alone moved the mean by at most about 0.25 eV.", "bulk_HSE06_and_r2SCAN_edges_seconds_on_16_CPUs": 148, "crystals": ["Al₂SiO₅ is indexed in Pnnm, with a = 7.768 Å, b = 7.879 Å, c = 5.551 Å, as DFT relaxed it. It started from the Crystallography Open Database's entry 2101671, which PET-MAD relaxed first."], "structure_relaxed_by_PET_MAD": {"cell_angstrom": [[7.768, 0.0, 0.0], [0.0, 7.879, 0.0], [0.0, 0.0, 30.786]], "elements": ["Al", "O", "O", "Al", "Al", "Si", "Si", "O", "O", "O", "O", "O", "O", "O", "O", "Al", "Al", "O", "O", "Al", "Al", "Si", "Si", "O", "O", "O", "O", "O", "O", "O", "O", "Al", "Al", "O", "O", "Al", "Al", "Si", "Si", "O", "O", "O", "O", "O", "O", "O", "O", "Al", "Al", "O", "O", "Al", "Al", "Si", "Si", "O", "O", "O", "O", "O", "O", "O", "O", "Al", "Au", "Au", "Au", "Au", "Au", "Au", "Au", "Au", "Au", "Au", "Au", "Au", "Au", "Au", "Au", "Au", "Au", "Au", "Au", "Au", "Au", "Au", "Au", "Au", "Au", "Au", "Au", "Au", "Au", "Au", "Au", "Au"], "positions_angstrom": [[3.882, 3.94, 5.781], [5.34, 4.949, 5.5], [2.424, 2.93, 5.5], [4.742, 1.068, 7.112], [3.022, 6.811, 7.112], [5.856, 5.852, 6.768], [1.908, 2.027, 6.769], [4.606, 2.804, 6.947], [3.159, 5.075, 6.948], [4.769, 7.152, 6.786], [2.995, 0.728, 6.786], [7.257, 6.596, 6.926], [0.507, 1.283, 6.926], [2.207, 2.88, 8.186], [5.558, 5.0, 8.186], [3.883, 3.939, 8.313], [7.766, 7.879, 8.181], [5.929, 0.99, 8.385], [1.835, 6.888, 8.385], [1.029, 2.822, 9.602], [6.737, 5.057, 9.601], [1.882, 5.896, 9.686], [5.884, 1.982, 9.685], [0.576, 1.08, 9.642], [7.191, 6.799, 9.642], [0.799, 4.712, 9.605], [6.967, 3.167, 9.603], [3.291, 5.039, 9.689], [4.476, 2.84, 9.689], [1.781, 6.835, 10.994], [5.987, 1.044, 10.994], [0.0, 0.0, 11.006], [3.884, 3.94, 11.097], [5.665, 4.984, 11.109], [2.103, 2.895, 11.109], [4.908, 1.109, 12.486], [2.854, 6.772, 12.489], [5.78, 5.925, 12.421], [1.983, 1.958, 12.424], [4.469, 2.864, 12.454], [3.293, 5.016, 12.455], [4.683, 7.102, 12.477], [3.079, 0.78, 12.49], [7.18, 6.789, 12.438], [0.585, 1.091, 12.439], [2.017, 2.932, 13.733], [5.739, 4.956, 13.734], [3.876, 3.941, 13.896], [7.766, 0.001, 13.859], [6.078, 1.064, 13.908], [1.682, 6.819, 13.914], [0.855, 2.857, 15.048], [6.897, 5.028, 15.05], [2.009, 5.934, 15.288], [5.746, 1.948, 15.28], [0.662, 1.124, 15.252], [7.091, 6.761, 15.252], [0.896, 4.665, 15.321], [6.857, 3.22, 15.318], [3.408, 5.203, 15.149], [4.346, 2.677, 15.142], [1.628, 6.86, 16.576], [6.12, 1.025, 16.571], [7.754, 0.007, 16.519], [4.837, 0.963, 18.692], [2.829, -0.945, 18.692], [4.784, 4.977, 18.716], [2.911, 2.953, 18.716], [0.886, 1.087, 18.779], [6.807, -1.037, 18.781], [0.95, 4.868, 18.791], [6.705, 3.028, 18.797], [6.726, 1.009, 21.002], [4.775, -0.951, 20.938], [6.736, 4.966, 21.028], [4.797, 2.988, 20.979], [2.884, 1.017, 20.935], [0.932, -0.94, 21.008], [2.86, 4.962, 20.969], [0.925, 2.979, 21.03], [4.801, 1.032, 23.236], [2.859, -0.938, 23.236], [4.801, 4.972, 23.236], [2.859, 3.002, 23.236], [0.917, 1.032, 23.236], [6.743, -0.938, 23.236], [0.917, 4.972, 23.236], [6.743, 3.002, 23.236], [6.743, 1.032, 25.286], [4.801, -0.938, 25.286], [6.743, 4.972, 25.286], [4.801, 3.002, 25.286], [2.859, 1.032, 25.286], [0.917, -0.938, 25.286], [2.859, 4.972, 25.286], [0.917, 3.002, 25.286]]}, "structure_relaxed_by_DFT": {"cell_angstrom": [[7.768, 0.0, 0.0], [0.0, 7.879, 0.0], [0.0, 0.0, 30.786]], "elements": ["Al", "O", "O", "Al", "Al", "Si", "Si", "O", "O", "O", "O", "O", "O", "O", "O", "Al", "Al", "O", "O", "Al", "Al", "Si", "Si", "O", "O", "O", "O", "O", "O", "O", "O", "Al", "Al", "O", "O", "Al", "Al", "Si", "Si", "O", "O", "O", "O", "O", "O", "O", "O", "Al", "Al", "O", "O", "Al", "Al", "Si", "Si", "O", "O", "O", "O", "O", "O", "O", "O", "Al", "Au", "Au", "Au", "Au", "Au", "Au", "Au", "Au", "Au", "Au", "Au", "Au", "Au", "Au", "Au", "Au", "Au", "Au", "Au", "Au", "Au", "Au", "Au", "Au", "Au", "Au", "Au", "Au", "Au", "Au", "Au", "Au"], "positions_angstrom": [[3.882, 3.94, 5.781], [5.34, 4.949, 5.5], [2.424, 2.93, 5.5], [4.742, 1.068, 7.112], [3.022, 6.811, 7.112], [5.856, 5.852, 6.768], [1.908, 2.027, 6.769], [4.606, 2.804, 6.947], [3.159, 5.075, 6.948], [4.769, 7.152, 6.786], [2.995, 0.728, 6.786], [7.257, 6.596, 6.926], [0.507, 1.283, 6.926], [2.207, 2.88, 8.186], [5.558, 5.0, 8.186], [3.883, 3.939, 8.313], [7.766, 7.879, 8.181], [5.929, 0.99, 8.385], [1.835, 6.888, 8.385], [1.029, 2.822, 9.602], [6.737, 5.057, 9.601], [1.882, 5.896, 9.686], [5.884, 1.982, 9.685], [0.576, 1.08, 9.642], [7.191, 6.799, 9.642], [0.799, 4.712, 9.605], [6.967, 3.167, 9.603], [3.291, 5.039, 9.689], [4.476, 2.84, 9.689], [1.781, 6.835, 10.994], [5.987, 1.044, 10.994], [0.0, 0.0, 11.006], [3.884, 3.94, 11.097], [5.665, 4.984, 11.109], [2.103, 2.895, 11.109], [4.904, 1.113, 12.478], [2.861, 6.767, 12.479], [5.784, 5.922, 12.424], [1.981, 1.958, 12.424], [4.466, 2.863, 12.452], [3.299, 5.018, 12.451], [4.683, 7.1, 12.485], [3.082, 0.78, 12.487], [7.18, 6.791, 12.433], [0.586, 1.089, 12.432], [2.016, 2.93, 13.739], [5.745, 4.952, 13.738], [3.882, 3.942, 13.884], [7.765, 0.002, 13.846], [6.074, 1.069, 13.89], [1.689, 6.813, 13.891], [0.867, 2.853, 15.062], [6.896, 5.028, 15.062], [2.02, 5.929, 15.26], [5.74, 1.954, 15.257], [0.655, 1.12, 15.226], [7.105, 6.762, 15.226], [0.897, 4.667, 15.325], [6.865, 3.214, 15.324], [3.421, 5.2, 15.141], [4.34, 2.684, 15.139], [1.648, 6.867, 16.542], [6.106, 1.016, 16.539], [7.761, 0.003, 16.495], [4.847, 1.011, 18.548], [2.876, -0.962, 18.559], [4.812, 4.95, 18.502], [2.891, 2.959, 18.504], [0.893, 1.074, 18.694], [6.811, -1.044, 18.693], [0.97, 4.87, 18.613], [6.747, 3.053, 18.611], [6.732, 1.0, 20.858], [4.78, -0.968, 20.743], [6.751, 4.955, 20.864], [4.814, 2.988, 20.774], [2.912, 1.02, 20.754], [0.958, -0.948, 20.858], [2.878, 4.942, 20.784], [0.937, 2.977, 20.86], [4.807, 1.017, 23.026], [2.865, -0.953, 23.026], [4.807, 4.956, 23.026], [2.865, 2.986, 23.026], [0.923, 1.017, 23.026], [6.749, -0.953, 23.026], [0.923, 4.956, 23.026], [6.749, 2.986, 23.026], [6.749, 1.017, 25.077], [4.807, -0.953, 25.077], [6.749, 4.956, 25.077], [4.807, 2.986, 25.077], [2.865, 1.017, 25.077], [0.923, -0.953, 25.077], [2.865, 4.956, 25.077], [0.923, 2.986, 25.077]]}, "run_times": ["search of a film's placings with PET-MAD (96 atoms): 73 s on 16 vCPUs (AMD EPYC).", "r²SCAN+rVV10 relaxation of a slab, 5 runs (32 to 96 atoms): 29 to 146 s each on 16 vCPUs (AMD EPYC).", "r²SCAN+rVV10 levels of a slab (96 atoms): 57 s on 16 vCPUs (AMD EPYC)."]}